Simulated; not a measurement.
{"material": "amorphous SiO₂/largely crystalline HfO₂ with an oxide layer of 50% Ga and 50% Sc", "family": "dipole layers between amorphous silica and largely crystalline hafnia", "design": {"dopant": "Ga", "codopant": "Sc", "share": 50}, "added_cations_1e14_per_cm2": {"Ga": 3.63, "Sc": 3.63}, "method": "Learned potentials made this structure. NEP89 quenched the two films, and PET-MAD relaxed them, and then, with every mass set to 25 u, melted the middle of the stack at 5000 K, held it at 3200 K for 4.5 ps, cooled it to 1400 K in 9 ps and then to 100 K, and relaxed it. r²SCAN at 500 eV (PAW, Γ point, dipole correction) then relaxed it for up to 12 steps, towards 0.12 eV/Å. Atoms tagged 0 stayed where the potentials put them, and those tagged 2 moved as one body. The undoped stacks' and crystalline oxides' values were calculated beforehand in the DFT code, with the same PAW files. A threshold shift is the vacuum step of a blank, which is the same stack with a layer of HfO₂, less this stack's.", "check_against_measurements": "This method missed its check: for six elements, differences between mean shifts were 0.32 V off, where 0.25 was allowed and predicting no change gives 0.44. That supports a large change's direction, and not its size. The other quantities are unchecked. No measured shift was compared for Ga. Measured with Sc alone, in other stacks: −0.05 V for a whole film of its oxide, with fixed charge taken out (Adachi et al., ECS Transactions 11(4), 157, 2007).", "limits": "There is no silicon channel, gate metal or fixed charge, and the layer was put at the interface by hand. The potentials have no explicit long-range electrostatics. PET-MAD's energies favour large dipoles more than r²SCAN's do, so it probably exaggerates differences between layers. The slab's free faces can set its gap. The melt's height is fixed by an assumed volume for each oxide, which the added thickness mostly repeats.", "note": "This is one small glass. Its step scatters from glass to glass by 0.6 to 1.2 V, depending on the layer, so only the mean of many is a prediction. A state's shares are as the DFT code divides it among the atoms, and another division would give other shares.", "zero_of_the_shifts": "The blank only adds HfO₂ to HfO₂, which should shift nothing, yet its vacuum step lies 0.26 ± 0.05 V from that of the stack with no layer, for an unknown cause. So the zero of these shifts is unsure by about that much, and those from the blank were mostly more negative than the measured ones. This layer's mean shift is negative from the blank and positive from the stack with no layer, so the calculation doesn't show which way it moves a threshold.", "threshold_shift_of_all_cells_V": {"mean": -0.052, "standard_error": 0.061, "cells": 126, "mean_from_the_stack_with_no_layer": 0.207}, "r2SCAN": {"vacuum_step_hafnia_less_silica_eV": -2.028, "slab_gap_eV": 4.297, "highest_filled_state_shares": {"O": 0.94, "Si": 0.0, "Hf": 0.01, "Ga": 0.04, "Sc": 0.01}, "lowest_empty_state_shares": {"O": 0.42, "Si": 0.0, "Hf": 0.54, "Ga": 0.02, "Sc": 0.01}, "threshold_shift_V": 0.527, "largest_force_left_eV_per_angstrom": 0.093, "dopants": {"Ga": {"effective_coordination_number": 4.03, "oxygen_bond_angstrom": 1.866, "share_of_its_oxygens_on_Si": 0.29, "share_of_its_oxygens_on_Hf": 0.64}, "Sc": {"effective_coordination_number": 4.62, "oxygen_bond_angstrom": 2.039, "share_of_its_oxygens_on_Si": 0.28, "share_of_its_oxygens_on_Hf": 0.67}}, "Si_O_Si_bridges": 44, "oxygens_on_one_Si": 8, "O_O_bonds": 0}, "structure_from_the_learned_potentials": {"cell_angstrom": [10.5, 10.5, 29.0], "elements": "O Si O O O O Si O O O Si O O O Si O O Si O Si O Si O O O Si O Si Si O Si Si O O O O Si O O O O O Si O O O O O Si Si Si Si O O O O O O O O Si O O Si Si Si O O Si O Si O O Hf O Hf Hf Hf Hf O Hf O Hf Hf O O Hf O Hf O Hf O Hf O O Hf O O O Hf O Hf O O O O O O O O O O Hf O O O O O O O O O O O Hf Hf Hf O Hf O O Hf O O O O Hf O Hf O Hf O O O Ga Sc Ga O O Ga O O O Sc O Ga O O O Sc Sc O O O", "tags": "01010000100110100100010101110100001000111101111011010101101111101001001111221122122112121211222211111221222112212122211112221221111212111222212111111111111111111111", "positions_angstrom": [[2.121, 7.28, 5.369], [6.402, 9.11, 10.048], [10.264, 1.556, 8.104], [1.943, 1.193, 13.854], [2.691, 8.242, 7.858], [8.355, 8.876, 6.923], [4.831, 10.38, 6.253], [0.05, 10.174, 6.143], [7.924, 10.264, 12.526], [6.27, 8.581, 8.491], [0.687, 0.964, 6.88], [2.242, 9.42, 11.586], [1.566, 2.453, 9.914], [10.127, 7.461, 5.74], [1.236, 8.598, 12.604], [0.096, 8.623, 8.156], [5.405, 4.219, 6.519], [4.748, 5.109, 10.172], [1.073, 3.748, 7.709], [0.381, 2.865, 8.863], [3.674, 9.359, 5.674], [9.473, 3.133, 11.329], [3.021, 3.514, 5.846], [6.84, 0.185, 10.162], [0.8, 4.905, 5.385], [6.73, 3.775, 12.115], [3.837, 6.285, 10.876], [3.37, 1.704, 13.216], [0.868, 6.426, 5.953], [6.058, 4.618, 10.925], [1.425, 3.586, 6.133], [3.498, 0.993, 8.475], [4.831, 1.484, 5.778], [4.603, 10.494, 7.845], [6.555, 2.121, 12.006], [6.742, 6.724, 6.762], [9.913, 8.779, 6.694], [4.023, 2.496, 8.077], [3.454, 0.642, 10.037], [1.632, 4.849, 11.099], [6.491, 10.128, 15.04], [8.318, 4.066, 11.961], [6.857, 8.356, 7.005], [3.75, 3.869, 10.042], [1.74, 7.049, 12.487], [9.839, 3.656, 9.811], [7.579, 8.307, 10.916], [1.055, 6.288, 7.571], [2.22, 6.347, 11.12], [8.32, 7.04, 14.918], [1.317, 7.613, 8.461], [8.428, 8.724, 12.292], [0.813, 2.128, 5.73], [10.104, 8.715, 12.255], [2.126, 0.716, 7.623], [4.133, 0.435, 12.547], [2.963, 2.855, 12.211], [6.137, 9.443, 6.009], [8.907, 1.634, 11.024], [1.47, 7.23, 9.988], [3.698, 10.062, 11.218], [0.148, 3.025, 12.417], [4.247, 2.306, 14.452], [5.452, 5.758, 7.132], [7.527, 0.926, 11.445], [3.242, 7.932, 6.341], [4.287, 6.706, 6.525], [4.91, 9.058, 10.781], [4.372, 2.923, 6.534], [5.309, 5.519, 8.739], [2.424, 3.466, 10.832], [7.9, 7.724, 13.49], [4.378, 4.248, 19.897], [0.559, 2.825, 14.362], [2.532, 3.401, 21.61], [4.282, 4.816, 22.096], [4.01, 6.397, 17.297], [9.502, 3.285, 19.474], [4.282, 10.063, 22.109], [6.036, 5.928, 21.816], [7.924, 6.088, 17.719], [9.53, 3.398, 21.614], [0.782, 4.813, 22.096], [2.451, 8.7, 19.561], [0.758, 4.619, 19.988], [2.531, 0.676, 21.813], [9.55, 8.482, 19.475], [4.28, 8.689, 23.581], [0.557, 0.597, 17.936], [7.778, 3.44, 23.569], [5.924, 8.198, 19.481], [0.756, 2.174, 19.287], [9.532, 2.147, 23.198], [2.531, 8.65, 21.626], [4.278, 3.444, 23.567], [0.783, 10.061, 22.109], [9.098, 1.904, 17.748], [7.834, 7.35, 19.426], [0.659, 9.892, 19.963], [0.733, 5.909, 18.324], [7.675, 9.765, 20.045], [7.784, 4.813, 22.099], [0.781, 6.248, 23.627], [6.075, 9.538, 17.924], [4.282, 1.004, 23.626], [6.029, 3.403, 21.612], [6.029, 8.651, 21.626], [7.818, 4.647, 19.962], [7.686, 5.619, 15.498], [0.782, 1.003, 23.628], [0.784, 3.442, 23.567], [9.335, 9.965, 18.125], [2.532, 7.394, 23.205], [1.319, 1.789, 16.294], [7.787, 6.247, 23.63], [9.532, 0.67, 21.818], [6.034, 0.676, 21.816], [2.341, 4.661, 17.901], [9.912, 6.944, 14.933], [4.607, 7.708, 16.022], [0.866, 7.352, 19.718], [9.533, 5.926, 21.812], [9.53, 8.647, 21.624], [4.282, 6.249, 23.625], [6.238, 3.44, 19.419], [7.78, 10.061, 22.111], [6.032, 2.151, 23.196], [4.423, 4.7, 16.302], [2.501, 3.399, 19.486], [7.849, 2.087, 19.903], [9.61, 4.686, 17.953], [2.533, 2.152, 23.195], [4.313, 9.799, 19.964], [2.53, 5.928, 21.811], [6.642, 2.383, 15.684], [2.01, 7.1, 17.152], [7.611, 0.572, 18.57], [7.782, 1.002, 23.631], [9.533, 7.394, 23.205], [0.782, 8.689, 23.581], [6.034, 7.396, 23.207], [3.95, 7.373, 19.188], [7.777, 8.688, 23.583], [7.703, 7.87, 16.227], [5.463, 1.052, 15.148], [0.803, 7.966, 15.755], [6.072, 8.768, 16.104], [2.385, 10.113, 18.167], [0.668, 9.847, 16.281], [2.118, 0.115, 15.389], [7.092, 4.103, 17.548], [3.902, 0.266, 16.063], [9.349, 3.161, 15.134], [2.914, 3.293, 16.314], [5.955, 6.542, 18.097], [8.24, 2.948, 16.48], [1.617, 8.979, 14.144], [1.79, 4.138, 14.978], [3.324, 2.22, 18.162], [6.098, 4.307, 15.317], [4.25, 0.433, 18.101], [5.885, 1.678, 18.42], [9.772, 7.226, 17.747], [6.073, 4.334, 13.437]]}, "structure_after_r2SCAN": {"cell_angstrom": [10.5, 10.5, 29.0], "elements": "O Si O O O O Si O O O Si O O O Si O O Si O Si O Si O O O Si O Si Si O Si Si O O O O Si O O O O O Si O O O O O Si Si Si Si O O O O O O O O Si O O Si Si Si O O Si O Si O O Hf O Hf Hf Hf Hf O Hf O Hf Hf O O Hf O Hf O Hf O Hf O O Hf O O O Hf O Hf O O O O O O O O O O Hf O O O O O O O O O O O Hf Hf Hf O Hf O O Hf O O O O Hf O Hf O Hf O O O Ga Sc Ga O O Ga O O O Sc O Ga O O O Sc Sc O O O", "tags": "01010000100110100100010101110100001000111101111011010101101111101001001111221122122112121211222211111221222112212122211112221221111212111222212111111111111111111111", "positions_angstrom": [[2.121, 7.28, 5.369], [6.37, 9.103, 10.044], [10.264, 1.556, 8.104], [1.833, 1.174, 13.814], [2.691, 8.242, 7.858], [8.355, 8.876, 6.923], [4.831, 10.38, 6.253], [0.05, 10.174, 6.143], [7.922, 10.25, 12.516], [6.27, 8.581, 8.491], [0.687, 0.964, 6.88], [2.205, 9.417, 11.578], [1.539, 2.447, 9.93], [10.127, 7.461, 5.74], [1.195, 8.59, 12.583], [0.096, 8.623, 8.156], [5.405, 4.219, 6.519], [4.712, 5.106, 10.158], [1.073, 3.748, 7.709], [0.381, 2.865, 8.863], [3.674, 9.359, 5.674], [9.436, 3.129, 11.3], [3.021, 3.514, 5.846], [6.822, 0.169, 10.154], [0.8, 4.905, 5.385], [6.69, 3.733, 12.104], [3.813, 6.285, 10.874], [3.268, 1.695, 13.206], [0.868, 6.426, 5.953], [5.992, 4.581, 10.936], [1.425, 3.586, 6.133], [3.498, 0.993, 8.475], [4.831, 1.484, 5.778], [4.603, 10.494, 7.845], [6.532, 2.085, 11.997], [6.742, 6.724, 6.762], [9.913, 8.779, 6.694], [4.023, 2.496, 8.077], [3.435, 0.647, 10.038], [1.594, 4.858, 11.111], [6.286, 10.026, 14.919], [8.269, 4.05, 11.928], [6.857, 8.356, 7.005], [3.688, 3.891, 10.006], [1.722, 7.049, 12.49], [9.822, 3.659, 9.795], [7.532, 8.286, 10.916], [1.055, 6.288, 7.571], [2.197, 6.348, 11.119], [8.202, 6.988, 14.904], [1.317, 7.613, 8.461], [8.386, 8.699, 12.282], [0.813, 2.128, 5.73], [10.063, 8.68, 12.249], [2.126, 0.716, 7.623], [4.061, 0.434, 12.556], [2.932, 2.867, 12.206], [6.137, 9.443, 6.009], [8.882, 1.627, 10.999], [1.458, 7.238, 9.992], [3.662, 10.062, 11.214], [0.099, 3.026, 12.403], [4.119, 2.278, 14.469], [5.452, 5.758, 7.132], [7.515, 0.907, 11.43], [3.242, 7.932, 6.341], [4.287, 6.706, 6.525], [4.88, 9.064, 10.781], [4.372, 2.923, 6.534], [5.309, 5.519, 8.739], [2.386, 3.48, 10.831], [7.842, 7.702, 13.477], [4.233, 4.186, 19.885], [0.434, 2.778, 14.351], [2.383, 3.32, 21.595], [4.133, 4.734, 22.081], [3.884, 6.33, 17.292], [9.363, 3.228, 19.455], [4.133, 9.981, 22.094], [5.887, 5.846, 21.801], [7.785, 6.028, 17.7], [9.382, 3.316, 21.599], [0.633, 4.731, 22.081], [2.313, 8.63, 19.545], [0.604, 4.559, 19.97], [2.382, 0.594, 21.798], [9.41, 8.414, 19.46], [4.132, 8.607, 23.566], [0.416, 0.53, 17.916], [7.629, 3.358, 23.554], [5.788, 8.14, 19.456], [0.612, 2.114, 19.261], [9.384, 2.065, 23.183], [2.382, 8.568, 21.611], [4.129, 3.362, 23.552], [0.634, 9.979, 22.094], [8.965, 1.844, 17.74], [7.69, 7.292, 19.408], [0.519, 9.818, 19.953], [0.591, 5.854, 18.308], [7.512, 9.7, 20.025], [7.635, 4.732, 22.084], [0.632, 6.166, 23.612], [5.934, 9.47, 17.881], [4.133, 0.923, 23.611], [5.88, 3.321, 21.597], [5.88, 8.569, 21.611], [7.673, 4.576, 19.945], [7.559, 5.567, 15.485], [0.634, 0.922, 23.613], [0.636, 3.36, 23.552], [9.195, 9.91, 18.127], [2.383, 7.313, 23.19], [1.183, 1.718, 16.259], [7.638, 6.165, 23.615], [9.383, 0.588, 21.803], [5.885, 0.594, 21.801], [2.2, 4.598, 17.887], [9.794, 6.874, 14.954], [4.479, 7.633, 16.024], [0.728, 7.284, 19.71], [9.384, 5.844, 21.797], [9.381, 8.565, 21.61], [4.133, 6.167, 23.61], [6.089, 3.378, 19.4], [7.632, 9.979, 22.096], [5.883, 2.07, 23.182], [4.301, 4.626, 16.309], [2.351, 3.334, 19.465], [7.713, 2.026, 19.892], [9.471, 4.623, 17.936], [2.384, 2.07, 23.18], [4.171, 9.728, 19.947], [2.382, 5.846, 21.796], [6.503, 2.277, 15.706], [1.878, 7.055, 17.157], [7.468, 0.523, 18.567], [7.633, 0.92, 23.616], [9.384, 7.312, 23.19], [0.633, 8.607, 23.566], [5.885, 7.315, 23.192], [3.814, 7.309, 19.174], [7.628, 8.606, 23.568], [7.569, 7.822, 16.202], [5.318, 0.984, 15.113], [0.712, 7.9, 15.72], [5.931, 8.712, 16.057], [2.244, 10.057, 18.169], [0.555, 9.771, 16.276], [1.985, 0.07, 15.35], [6.962, 4.029, 17.524], [3.758, 0.216, 16.047], [9.202, 3.06, 15.098], [2.789, 3.235, 16.309], [5.82, 6.465, 18.096], [8.11, 2.865, 16.461], [1.546, 8.97, 14.134], [1.642, 4.09, 15.001], [3.174, 2.152, 18.16], [5.972, 4.222, 15.321], [4.105, 0.362, 18.079], [5.728, 1.609, 18.446], [9.625, 7.17, 17.747], [6.039, 4.257, 13.446]]}, "run_times": ["melt and quench of 2 cells with the learned potential PET-MAD, 64 runs (164 atoms): 2,582 to 6,351 s each on 4 vCPUs (AMD EPYC, Intel Xeon).", "r²SCAN relaxation, 127 runs (164 atoms): 113 to 1,102 s each on 16 vCPUs (AMD EPYC, Intel Xeon).", "HSE06 single point, 4 runs (164 atoms): 692 to 893 s each on 16 vCPUs (AMD EPYC, Intel Xeon)."]}